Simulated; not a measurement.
{"formula": "Ca3Y2TaN6", "space_group": "C2/m", "property": "a calculation that gave no result", "of": {"calculation": "magnetocrystalline anisotropy", "settings": {"functional": "r2SCAN", "self-consistent": false}}, "method": {"name": "magnetocrystalline anisotropy, for the crystal as relaxed in r²SCAN", "program": "dft"}, "caution": "The crystal's structure or ground state is in some doubt; see the notes after the results.", "structure": {"cell": {"a": 5.86, "b": 10.153, "c": 5.937, "beta": 109.26}, "sites": [["Ca", "2a", 0, 0, 0], ["Ca", "4g", 0, 0.3359, 0], ["Y", "4h", 0, 0.1667, 0.5], ["Ta", "2d", 0, 0.5, 0.5], ["N", "4i", 0.2688, 0, 0.7168], ["N", "8j", 0.2253, 0.348, 0.7203]], "relaxed_in": "r²SCAN", "starting_structure": "a calculated one from the Alexandria database"}, "ground_state": {"method": "r²SCAN", "program": "dft", "energy_above_hull_meV_per_atom": 76, "magnetic_order": "ferromagnetic", "kind_of_order_is_decided_in_this_method": false}, "notes_on_the_results": {"notes": ["The anisotropy is not settled, since in r²SCAN the moments shrink to 0.07 μB or less, from 0.06 in the ground state.", "The remaining notes are on the crystal's structure and ground state.", "The magnetic order is undecided, since no order with opposed spins was tried. DFT often gives a metal weak moments that the real one lacks, so this one's may not be real.", "The ground state's Fermi level lies about 0.5 eV below a gap of about 1.3 eV, with 1 hole between them for every 12 atoms."]}, "run_times": {"this_calculation": ["r²SCAN single point with force-theorem magnetic anisotropy (12 atoms, 294 k-points, spin-polarised): 74 s on 16 vCPUs (Intel Xeon)."]}}